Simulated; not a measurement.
{"formula": "Sr4CoRe2O12", "space_group": "R-3m", "property": "refractive index and optical absorption", "method": {"name": "r²SCAN+U by independent particles, moved to HSE06's gap, without excitons, local fields, phonons or spin–orbit coupling", "program": "dft", "known_error": "We have no test on magnets, and in our tests on 54 other crystals with direct gaps over 1.2 eV, it missed the refractive index measured below the gap by 3% on average."}, "notes": ["In a magnet one shift for all transitions is crude, and those within an ion's own shell, which colour many such crystals, are missing. If p, d or f levels of Re form a band edge, spin–orbit coupling mixes them, which can brighten a weak or forbidden transition, though not one that parity forbids.", "The onsets share the error of HSE06's gap. In our tests on 44 magnetic insulators of 3d metals, HSE06 missed the measured gap, mostly an edge of absorption, by 0.7 eV on average, and was usually too wide.", "The remaining notes are on the crystal's structure and ground state.", "In our tests on oxides, the gap in r²SCAN with a U missed measured ones by 0.5 eV on average, and was about as often too wide as too narrow.", "r²SCAN+U can choose the wrong magnetic order, or give one to a crystal that really has none."], "caution": "Some of these results are doubtful; see the notes after them.", "structure": {"cell": {"a": 5.54, "c": 26.85}, "sites": [["Sr", "6c", 0, 0, 0.1326], ["Sr", "6c", 0, 0, 0.2918], ["Co", "3a", 0, 0, 0], ["Re", "6c", 0, 0, 0.4209], ["O", "18h", 0.1584, 0.8416, 0.623], ["O", "18h", 0.1623, 0.8377, 0.4564]], "relaxed_in": "r²SCAN+U (U = 2.3 eV on Co)", "starting_structure": "a calculated one from the Open Quantum Materials Database"}, "values": {"refractive_index_at_long_wavelengths": 2.37, "electronic_permittivity": 5.62, "refractive_index_at_589_nm": 2.64, "refractive_index_at_589_nm_by_polarisation": {"across c": 2.65, "along c": 2.61}, "birefringence_at_long_wavelengths": 0.027, "birefringence_at_589_nm": 0.042, "abbe_number": null, "onset_of_direct_absorption_at_1_per_μm_eV": 2.32, "onset_above_band_gap_eV": 0.24, "onset_of_direct_absorption_at_10_per_μm_eV": 2.53, "direct_absorption_at_589_nm_per_μm": 0, "efficiency_of_an_ideal_solar_cell_0.5_μm_thick_by_direct_absorption_percent": 15.3}, "ground_state": {"method": "r²SCAN+U", "program": "dft", "energy_above_hull_meV_per_atom": 0, "magnetic_order": "antiferromagnetic"}, "notes_on_the_results": {"notes": ["Every transition is moved up by 0.63 eV, which makes the least direct gap 2.15 eV, as in HSE06. The band gap in HSE06 is 2.09 eV, and without phonons nothing is absorbed between the two.", "The transition across r²SCAN+U's least direct gap is forbidden or nearly so: its Kane energy 2|p|²/m is under 0.01 eV. The first transition at that point whose mean Kane energy is 1 eV or more lies 1.93 eV higher.", "The polarisations' onsets lie close together: their spread, from where one reaches 1 per μm to where all do, is 0.05 eV.", "Up to 9 eV, the mean ε₂, smoothed, has peaks of 3.2 at 2.9 eV and 9.4 at 4.5 eV.", "The mean index rises by 0.3046 from 656 to 486 nm, for an Abbe number of 5.4, which doesn't count, since the crystal absorbs at or near those wavelengths.", "Sunlight (AM1.5G) offers 12.7 mA/cm² above the band gap of 2.09 eV, of which a film 500 nm thick on a mirror, with no reflection at its front, absorbs 9.3 by direct transitions. With only the radiative loss of a perfect absorber with that gap, a film's efficiency would be 15.3%.", "The order of its spins splits polarisations that the given structure makes alike, so the spread of the onsets is unsure, and the birefringence may owe something to that order."]}, "run_times": {"this_property": ["HSE06 single point with band energies (38 atoms, 16 k-points, bands at 4 k-points, spin-polarised): 2.0 min on 16 vCPUs (AMD EPYC).", "r²SCAN+U single point with independent-particle optics, 2 runs (38 atoms, 100 k-points, spin-polarised): 1.8 min (1 k-point for the optics, 123 empty bands) and 47 min (176 empty bands) on 16 vCPUs (AMD EPYC).", "Together these used 14 vCPU-hours."]}}